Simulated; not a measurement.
{"formula": "SeS2", "space_group": "C2", "property": "band gap under pressure", "method": {"name": "r²SCAN+rVV10, from cells of slightly less and more volume with the shape and atoms relaxed, at 0 K", "program": "dft", "known_error": "In our tests of r²SCAN on nine mostly stiff crystals without moments, the gap's dE/d ln V was on average 1.0 eV from the measured one and its dE/dP 7 meV per GPa, though a soft crystal's error per GPa can be many times that."}, "notes": ["Its molecules, chains or layers are only weakly bound to one another, so the modulus, and any slope per GPa, is rough.", "The remaining notes are on the crystal's structure and ground state.", "The gap in r²SCAN+rVV10 is typically 20 to 30% too narrow, by our tests."], "structure": {"cell": {"a": 7.698, "b": 4.287, "c": 4.612, "beta": 90.78}, "sites": [["Se", "2a", 0, 0, 0], ["S", "4c", 0.0955, 0.3271, 0.3458]], "relaxed_in": "r²SCAN+rVV10", "starting_structure": "a calculated one from the Alexandria database"}, "values": {"gap_slope_with_pressure_meV_per_GPa": -188, "gap_slope_with_log_volume_eV": 2.21, "least_direct_gap_slope_with_log_volume_eV": 2.21, "hydrostatic_bulk_modulus_GPa": 11.8}, "ground_state": {"method": "r²SCAN+rVV10", "program": "dft", "energy_above_hull_meV_per_atom": 49, "band_gap_eV": 1.68, "magnetic_order": "none"}, "notes_on_the_results": {"notes": ["With 2% less and more volume (steps of 0.02 in ln V), and the shape and atoms relaxed, the pressure changes by +0.26 and −0.22 GPa, which is a bulk modulus of 11.8 GPa. Each 1% of volume changes a by 0.50%, b by 0.54% and c by −0.04%, and the angles too.", "The r²SCAN+rVV10 gap changes by −43 meV when squeezed and by +46 meV when stretched, so dE/d ln V is 2.21 eV and dE/dP is −187.9 meV per GPa.", "The least direct gap changes by −45 meV when squeezed and by +44 meV when stretched, so its dE/d ln V is 2.21 eV and its dE/dP is −187.9 meV per GPa."]}, "run_times": {"this_property": ["r²SCAN+rVV10 relaxation in a fixed cell, 7 runs (3 atoms, 480 k-points): from 6 s (1 step) to 14 s (5 steps) on 16 vCPUs (AMD EPYC), summing to 64 s.", "r²SCAN+rVV10 single point with band energies, 3 runs (3 atoms): from 7 s (135 k-points, bands at 88 k-points) to 8 s (120 k-points, bands at 107 k-points) on 4 vCPUs (AMD EPYC), summing to 23 s.", "Together these used 19 vCPU-minutes."]}}